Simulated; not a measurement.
{"formula": "Nb3Mn2Ga3", "space_group": "Immm", "property": "electric field gradients and quadrupole couplings", "method": {"name": "r²SCAN", "program": "dft", "known_error": "In our tests on 74 crystals, none a known magnet or with a U, 83 quadrupole couplings lay typically 10% from the measured ones, but small ones can be far off, and in four salts with nearly degenerate d orbitals Fe's Mössbauer splittings were mostly 1.6 to 3 times too large."}, "notes": ["The gradients are for atoms at rest. Vzz is the tensor's principal value of largest size. A coupling is the size of eQVzz/h, for the isotope's tabulated quadrupole moment Q (Stone, IAEA, INDC(NDS)-0833, 2021). A site's number counts its element's sites in the structure's order.", "The gradients are those of the magnetic state, whose order, uneven filling of the orbitals or slight distortion can give a site a gradient or an asymmetry that the structure's symmetry forbids. Where it makes a site's atoms differ, the largest is given. An NQR line leaves out the hyperfine field of that order, which would split it.", "The remaining notes are on the crystal's structure and ground state.", "r²SCAN can give a metal moments that are too large, or that the real one lacks, and can choose the wrong order."], "caution": "Some of these results are doubtful; see the notes after them.", "structure": {"cell": {"a": 3.998, "b": 3.871, "c": 16.321}, "sites": [["Nb", "2a", 0, 0, 0], ["Nb", "4j", 0.5, 0, 0.3715], ["Mn", "4i", 0, 0, 0.2506], ["Ga", "2c", 0.5, 0.5, 0], ["Ga", "4j", 0.5, 0, 0.1341]], "relaxed_in": "r²SCAN", "starting_structure": "a calculated one from the Alexandria database"}, "values": {"sites": {"Nb1": {"Vzz_1e21_V_per_m2": 7.21, "asymmetry": 0.2, "isotope": "93Nb", "quadrupole_coupling_size_MHz": 55.8, "highest_NQR_line_MHz": 9.27}, "Nb2": {"Vzz_1e21_V_per_m2": -3.86, "asymmetry": 0.9, "isotope": "93Nb", "quadrupole_coupling_size_MHz": 29.9, "highest_NQR_line_MHz": 4.63}, "Mn": {"Vzz_1e21_V_per_m2": -0.51, "asymmetry": 0.59, "isotope": "55Mn", "quadrupole_coupling_size_MHz": 4.1, "highest_NQR_line_MHz": 1.16}, "Ga1": {"Vzz_1e21_V_per_m2": -9.59, "asymmetry": 0.48, "Vzz_axis": "along a", "isotope": "69Ga", "quadrupole_coupling_size_MHz": 39.7, "highest_NQR_line_MHz": 20.6}, "Ga2": {"Vzz_1e21_V_per_m2": 6.78, "asymmetry": 0.84, "Vzz_axis": "along c", "isotope": "69Ga", "quadrupole_coupling_size_MHz": 28.0, "highest_NQR_line_MHz": 15.6}}}, "ground_state": {"method": "r²SCAN", "program": "dft", "energy_above_hull_meV_per_atom": 120, "magnetic_order": "antiferromagnetic"}, "notes_on_the_results": {"notes": ["By Löwdin's projections, Ga1's p orbital along the axis of Vzz holds 0.90 electrons, and the two across it 0.69 each on average; Ga2's p orbital along the axis of Vzz holds 0.80 electrons, and the two across it 0.89 each on average. These counts move charge from anions to cations, so they compare only between sites with like neighbours, and to about 0.03 electron. In our tests such counts followed large changes of a gradient, but not always those of about 10%.", "At Nb1, Nb2 and Mn, a coarser mesh of k-points may change the gradient by up to a quarter, or by 0.04 × 10²¹ V/m² where it is small.", "Where the asymmetry is near 1, Vzz's sign and axis say little."]}, "run_times": {"this_property": ["r²SCAN single point with electric field gradients, 2 runs (16 atoms, spin-polarised): 50 s (360 k-points) and 69 s (780 k-points) on 16 vCPUs (Intel Xeon).", "r²SCAN single point (16 atoms, 360 k-points, spin-polarised): 58 s on 16 vCPUs (Intel Xeon).", "Together these used 47 vCPU-minutes."]}}